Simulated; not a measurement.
{"series": "dissociative adsorption, as the crystal changes (reaction: SbCl₃(g) → SbCl₂* + Cl*; face: (001)-2×1; cover of the other sites: H; site: the two atoms of one dimer)", "what_changes": "the crystal", "about": "These values are gathered from the members' own records, and the series may have further members that aren't given here. A pair of members is compared in the methods that have both. The methods disagree on it if two put it in opposite orders, each by more than any stated margin, and it's otherwise too close to tell if one is within that margin. Signs are counted likewise. A percentage is null where the mean size is within the margin. Agreement between methods doesn't show that they're right.", "quantities": [{"quantity": "the adsorption energy, in eV", "methods_and_checks": ["Plane-wave PAW DFT on slabs in the DFT code, with no zero-point terms. A learned potential proposed the structures, r²SCAN+rVV10 converged them, and any other method is a single point on those. This sort of step missed our check against measurements. Against 3 measured activation energies of hydrides' and HCl's sticking on Si(001) and Ge(001), with zero-point terms added and the lowest of our mechanisms for each, r²SCAN+rVV10 was off by 0.33 eV on average (98% of their mean size), and too low in each. On the same structures the error was 0.26 eV (77%) in HSE06-D3(BJ), 0.21 eV (62%) in rev-vdW-DF2, 0.19 eV (57%) in RPBE. An apparent activation energy of sticking is only a rough measure of the saddle's energy from the gas. RPBE has no dispersion term, so can put a state that dispersion binds, as it does a large adsorbed molecule, far too high. The methods' agreement is therefore also counted without it. A value “on a cluster” is a hybrid's on the slab, corrected to the named method on a cluster that is cut from it, and so isn't independent of that hybrid's."], "members": [{"member": "Ge, at the two atoms of one dimer (bare Ge and bare Ge)", "r²SCAN+rVV10": -0.6, "HSE06-D3(BJ)": -0.85, "rev-vdW-DF2": -0.5, "RPBE": 0.3, "ωB97M-V on a cluster": -0.68}, {"member": "Si, at the two atoms of one dimer (bare Si and bare Si)", "r²SCAN+rVV10": -0.54, "HSE06-D3(BJ)": -0.81, "rev-vdW-DF2": -0.53, "RPBE": 0.36, "ωB97M-V on a cluster": -0.73}], "agreement": {"margin": 0.03, "all methods but RPBE and ωB97M-V on a cluster": {"on_each_member's_sign": {"agree": 2, "disagree": 0}, "on_each_pair's_order": {"agree": 0, "disagree": 0, "too_close_to_tell": 1}}, "all methods": {"on_each_member's_sign": {"agree": 0, "disagree": 2}, "on_each_pair's_order": {"agree": 0, "disagree": 1}}, "HSE06-D3(BJ) against r²SCAN+rVV10": {"on_each_member's_sign": {"agree": 2, "disagree": 0}, "on_each_pair's_order": {"agree": 1, "disagree": 0}, "mean_difference": -0.26, "mean_absolute_difference_as_percent_of_the_mean_size": 45.6, "mean_absolute_difference_in_changes_between_members_as_percent_of_their_mean_size": 33.3}, "rev-vdW-DF2 against r²SCAN+rVV10": {"on_each_member's_sign": {"agree": 2, "disagree": 0}, "on_each_pair's_order": {"agree": 0, "disagree": 0, "too_close_to_tell": 1}, "mean_difference": 0.055, "mean_absolute_difference_as_percent_of_the_mean_size": 9.6, "mean_absolute_difference_in_changes_between_members_as_percent_of_their_mean_size": 150.0}, "RPBE against r²SCAN+rVV10": {"on_each_member's_sign": {"agree": 0, "disagree": 2}, "on_each_pair's_order": {"agree": 1, "disagree": 0}, "mean_difference": 0.9, "mean_absolute_difference_as_percent_of_the_mean_size": 157.9, "mean_absolute_difference_in_changes_between_members_as_percent_of_their_mean_size": 0.0}, "ωB97M-V on a cluster against r²SCAN+rVV10": {"on_each_member's_sign": {"agree": 2, "disagree": 0}, "on_each_pair's_order": {"agree": 0, "disagree": 1}, "mean_difference": -0.135, "mean_absolute_difference_as_percent_of_the_mean_size": 23.7, "mean_absolute_difference_in_changes_between_members_as_percent_of_their_mean_size": 183.3}}}, {"quantity": "the reaction energy, in eV", "methods_and_checks": ["Plane-wave PAW DFT on slabs in the DFT code, with no zero-point terms. A learned potential proposed the structures, r²SCAN+rVV10 converged them, and any other method is a single point on those. This sort of step missed our check against measurements. Against 3 measured activation energies of hydrides' and HCl's sticking on Si(001) and Ge(001), with zero-point terms added and the lowest of our mechanisms for each, r²SCAN+rVV10 was off by 0.33 eV on average (98% of their mean size), and too low in each. On the same structures the error was 0.26 eV (77%) in HSE06-D3(BJ), 0.21 eV (62%) in rev-vdW-DF2, 0.19 eV (57%) in RPBE. An apparent activation energy of sticking is only a rough measure of the saddle's energy from the gas. RPBE has no dispersion term, so can put a state that dispersion binds, as it does a large adsorbed molecule, far too high. The methods' agreement is therefore also counted without it. A value “on a cluster” is a hybrid's on the slab, corrected to the named method on a cluster that is cut from it, and so isn't independent of that hybrid's."], "members": [{"member": "Ge, at the two atoms of one dimer (bare Ge and bare Ge)", "r²SCAN+rVV10": -2.22, "HSE06-D3(BJ)": -2.48, "rev-vdW-DF2": -1.83, "RPBE": -0.98, "ωB97M-V on a cluster": -2.41}, {"member": "Si, at the two atoms of one dimer (bare Si and bare Si)", "r²SCAN+rVV10": -3.02, "HSE06-D3(BJ)": -3.31, "rev-vdW-DF2": -2.79, "RPBE": -1.79}], "agreement": {"margin": 0.03, "all methods but RPBE and ωB97M-V on a cluster": {"on_each_member's_sign": {"agree": 2, "disagree": 0}, "on_each_pair's_order": {"agree": 1, "disagree": 0}}, "all methods": {"on_each_member's_sign": {"agree": 2, "disagree": 0}, "on_each_pair's_order": {"agree": 1, "disagree": 0}}, "HSE06-D3(BJ) against r²SCAN+rVV10": {"on_each_member's_sign": {"agree": 2, "disagree": 0}, "on_each_pair's_order": {"agree": 1, "disagree": 0}, "mean_difference": -0.275, "mean_absolute_difference_as_percent_of_the_mean_size": 10.5, "mean_absolute_difference_in_changes_between_members_as_percent_of_their_mean_size": 3.8}, "rev-vdW-DF2 against r²SCAN+rVV10": {"on_each_member's_sign": {"agree": 2, "disagree": 0}, "on_each_pair's_order": {"agree": 1, "disagree": 0}, "mean_difference": 0.31, "mean_absolute_difference_as_percent_of_the_mean_size": 11.8, "mean_absolute_difference_in_changes_between_members_as_percent_of_their_mean_size": 20.0}, "RPBE against r²SCAN+rVV10": {"on_each_member's_sign": {"agree": 2, "disagree": 0}, "on_each_pair's_order": {"agree": 1, "disagree": 0}, "mean_difference": 1.24, "mean_absolute_difference_as_percent_of_the_mean_size": 47.1, "mean_absolute_difference_in_changes_between_members_as_percent_of_their_mean_size": 1.3}}}]}